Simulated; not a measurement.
{"formula": "Ba5Au2O2", "space_group": "C2/m", "property": "Bader charges", "method": {"name": "r²SCAN+rVV10, with Bader's analysis of the density", "program": "our DFT code", "known_error": "In our tests on over 100 crystals, our DFT code's and VASP's mean charges of an element differed by 0.01 e in the median, and by about 0.3 e at most, in perchlorates, where our DFT code's match a calculation with all the electrons."}, "notes": ["Sites are numbered by element in the order of the structure's list, and are given only where an element's atoms differ by 0.05 e or more.", "A Bader charge is not an oxidation state: in a salt it's usually smaller, and in an alloy it also counts how the atoms share the space.", "Our own script averages the atoms' charges, and gives any maximum of the density on a bond between two like atoms of a non-metal or metalloid to those atoms.", "Electrons between the atoms, as in an electride, count as an atom's unless the density has a maximum there.", "The values leave out spin–orbit coupling."], "structure": {"cell": {"a": 13.892, "b": 5.538, "c": 7.745, "beta": 111.21}, "sites": [["Ba", "2a", 0, 0, 0], ["Ba", "4i", 0.1503, 0, 0.5519], ["Ba", "4i", 0.3406, 0, 0.1114], ["Au", "4i", 0.3995, 0, 0.7115], ["O", "4i", 0.1554, 0, 0.8753]], "relaxed_in": "r²SCAN+rVV10", "starting_structure": "a calculated one from the Alexandria database"}, "values": {"mean_charges_e": {"Ba": 1.22, "Au": -1.57, "O": -1.47}, "charges_of_unlike_sites_e": {"Ba1": 1.27, "Ba2": 1.11, "Ba3": 1.3}, "mean_basin_volumes_Å3": {"Ba": 30.0, "Au": 46.3, "O": 17.7}}, "ground_state": {"method": "r²SCAN+rVV10", "program": "our DFT code", "energy_above_hull_meV_per_atom": 83, "magnetic_order": "none"}, "run_times": {"this_property": ["Our DFT code, r²SCAN+rVV10 single point with Bader charges (9 atoms, 360 k-points): 16 s on 16 vCPUs (AMD EPYC)."]}}